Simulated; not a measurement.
{"formula": "LaOCl", "space_group": "P4/nmm", "property": "surface energy and band edges", "of": {"face": "(1 0 3)", "termination": "Cl, with LaO at 0.19 Å beneath it as cut"}, "method": {"name": "r²SCAN on a slab, with HSE06 for the band edges that are marked so", "program": "dft", "known_error": "In our tests on ten faces, ionisation energies were on average 0.4 eV off in HSE06 and 0.8 in r²SCAN, and up to 1.1 and 1.7 too low (MgO), and seven faces' affinities 0.3 and 0.4 eV off on average, and up to 0.9 and 1.2; the surface energy is untested."}, "notes": ["The band edges are the crystal's own, and leave out the face's states in the gap.", "The cut breaks 13.7 La–Cl (3.18 to 3.21 Å) and 3.4 La–O (2.39 Å) bonds per nm², for the two new faces together.", "The slab is bare and stoichiometric. A learned potential (PET-OMat) chose its cut and starting positions, from which r²SCAN relaxed it, with its middle held. A reconstruction may have been missed.", "The remaining notes are on the crystal's structure and ground state.", "The gap in r²SCAN is typically 20 to 30% too narrow, by our tests."], "structure": {"origin_choice": 2, "cell": {"a": 4.119, "c": 6.947}, "sites": [["La", "2c", 0.25, 0.25, 0.1744], ["O", "2a", 0.75, 0.25, 0], ["Cl", "2c", 0.25, 0.25, 0.6317]], "relaxed_in": "r²SCAN", "starting_structure": "a measured one from the Crystallography Open Database", "slab": {"atoms": 54, "thickness_A": 18.2, "surface_cell": {"a": 4.12, "b": 14.17, "gamma": 90.0}}}, "values": {"surface_energy_J_per_m2": 0.6, "ionisation_energy_eV": 6.41, "electron_affinity_eV": 1.85, "ionisation_energy_hse06_eV": 7.01, "electron_affinity_hse06_eV": 1.31, "gap_at_face_eV": 4.33, "filled_surface_states_above_valence_top_eV": 0.23, "tensile_surface_stress_averaged_over_directions_N_per_m": 0.9, "outer_atoms_move_out_from_slab_middle_A": {"Cl": 0.12}}, "ground_state": {"method": "r²SCAN", "program": "dft", "energy_above_hull_meV_per_atom": 0, "magnetic_order": "none"}, "run_times": {"this_property": ["The learned potential PET-OMat, first guess at the structure, which DFT may not use (6 atoms): 9 s on 4 vCPUs (AMD EPYC).", "The learned potential PET-OMat, screening and relaxations of candidate slabs, 2 runs (at most 128 atoms): 51 s (1 face) and 2.5 min (12 faces) on 16 vCPUs (AMD EPYC).", "r²SCAN relaxation in a fixed cell, 2 runs (16 k-points, cell with vacuum): 10 s (12 atoms, 4 steps) and 14 s (18 atoms, 2 steps) on 4 vCPUs (AMD EPYC).", "r²SCAN relaxation in a fixed cell, 2 runs (8 k-points, cell with vacuum): 20 s (36 atoms, 4 steps) and 37 s (54 atoms, 6 steps) on 16 vCPUs (AMD EPYC).", "r²SCAN single point, 6 runs: from 5 s (6 atoms, 100 k-points) to 16 s (36 atoms, 3 k-points, cell with vacuum) on 4 vCPUs (AMD EPYC), summing to 50 s.", "r²SCAN single point, 2 runs (10 k-points, cell with vacuum): 13 s (36 atoms) and 22 s (54 atoms) on 16 vCPUs (AMD EPYC).", "r²SCAN single point with band energies, 2 runs (cell with vacuum): 9 s (18 atoms, 25 k-points, bands at 23 k-points) and 55 s (54 atoms, 10 k-points, bands at 21 k-points) on 16 vCPUs (AMD EPYC).", "r²SCAN single point with band energies (6 atoms, 75 k-points, bands at 1 k-point): 5 s on 4 vCPUs (AMD EPYC).", "HSE06 single point with band energies (6 atoms, 75 k-points, bands at 2 k-points): 9 s on 16 vCPUs (AMD EPYC).", "HSE06 single point, 2 runs (cell with vacuum): 8 s (12 atoms, 9 k-points) and 31 s (36 atoms, 3 k-points) on 16 vCPUs (AMD EPYC).", "Together these used 1.9 vCPU-hours.", "These runs were for 2 cuts of its faces together."]}}